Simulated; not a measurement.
{"formula": "La4NiO8", "space_group": "Cmmm", "property": "phonon spectrum", "method": {"name": "harmonic phonons by finite displacements in r²SCAN+U", "program": "Our DFT code for the forces and phonopy 4.13 for the interpolation, with our own scripts for the force constants and sums", "known_error": "In our tests of r²SCAN, 11 of 136 crystals with a measured structure had an imaginary mode, and in 7 crystals whose lowest mode was at 20i to 73i cm⁻¹, VASP's lay within 9 cm⁻¹ of it."}, "notes": ["The force constants are from frozen waves at 6 distinct wavevectors, on a superlattice that is at least 10 Å across.", "The LO–TO splitting is from Born charges and ε∞ found by perturbation theory in our DFT code with r²SCAN+U.", "The optical frequencies at Γ are without the shift of the longitudinal modes.", "The zone's boundary is listed only where a wave doubles the cell.", "The dispersion's lines are in the reciprocal axes of the conventional cell, and run from Γ up to the wave that doubles the primitive cell. A point with * is interpolated, which is least sure for the lowest branches, and can make a real mode imaginary. At ζ = 0 the longitudinal modes have their shift for that direction.", "A negative frequency is an imaginary one.", "Wavevectors q are in the reciprocal axes of the conventional cell. After ≡ comes the shortest equivalent one.", "The remaining notes are on the crystal's structure and ground state.", "In a compound of low-spin Fe, Co or Ni without moments, the gap in r²SCAN+U can be too wide as well as too narrow."], "caution": "Some of these results are doubtful; see the notes after them.", "structure": {"cell": {"a": 5.307, "b": 12.716, "c": 5.315}, "sites": [["La", "4i", 0, 0.3674, 0], ["La", "4j", 0, 0.1336, 0.5], ["Ni", "2a", 0, 0, 0], ["O", "4i", 0, 0.157, 0], ["O", "4j", 0, 0.3123, 0.5], ["O", "8o", 0.2484, 0, 0.2373]], "relaxed_in": "r²SCAN+U (U = 2.4 eV on Ni)", "starting_structure": "a calculated one from the Alexandria database"}, "values": {"has_imaginary_modes": true, "most_imaginary_frequency_cm-1": -130, "most_imaginary_at": "Γ", "highest_frequency_cm-1": 709, "optical_frequencies_at_gamma_cm-1": [-130, -47, 28, 70, 113, 119, 138, 151, 157, 165, 200, 204, 207, 222, 225, 230, 236, 237, 296, 326, 334, 342, 354, 376, 382, 393, 417, 425, 450, 473, 534, 540, 556, 648, 661, 674], "highest_longitudinal_frequency_at_gamma_cm-1": 697, "frequencies_at_zone_boundary_cm-1": {"q = (1, 0, 0) ≡ (0, 1, 0)": [-119, -61, -33, 54, 80, 81, 90, 101, 133, 144, 152, 156, 156, 189, 192, 196, 207, 212, 236, 254, 254, 298, 336, 339, 353, 367, 377, 380, 392, 426, 449, 474, 516, 547, 554, 556, 649, 662, 674], "q = (1/2, 1/2, 0)": [-91, -81, 83, 90, 100, 108, 111, 118, 129, 152, 163, 163, 174, 187, 189, 201, 225, 230, 241, 279, 289, 291, 338, 359, 360, 367, 380, 392, 409, 410, 420, 477, 490, 528, 532, 583, 631, 639, 708], "q = (0, 0, 1/2)": [-29, 35, 79, 80, 87, 95, 104, 110, 120, 128, 139, 151, 188, 194, 196, 214, 218, 236, 270, 278, 282, 292, 329, 342, 359, 360, 372, 383, 396, 402, 453, 484, 497, 522, 530, 574, 634, 635, 709], "q = (1, 0, 1/2) ≡ (0, 1, 1/2)": [-12, 43, 85, 93, 99, 101, 116, 122, 126, 128, 147, 167, 177, 183, 194, 198, 207, 236, 242, 258, 259, 305, 341, 358, 358, 379, 380, 400, 414, 428, 454, 461, 497, 508, 514, 574, 633, 635, 709], "q = (1/2, 1/2, 1/2)": [-7, 24, 87, 103, 113, 114, 119, 128, 134, 147, 151, 157, 174, 203, 209, 220, 222, 240, 263, 270, 295, 320, 353, 356, 364, 372, 392, 396, 406, 437, 446, 475, 482, 494, 506, 602, 617, 670, 675]}, "dispersion_cm-1": {"(ζ, 0, 0)": {"ζ = 0": [-130, -47, 0, 0, 0, 70, 112, 113, 119, 138, 151, 160, 165, 204, 207, 222, 225, 230, 236, 237, 296, 321, 326, 334, 342, 354, 376, 382, 393, 417, 425, 450, 511, 534, 540, 556, 648, 674, 693], "ζ = 1/2*": [-92, -80, 78, 92, 105, 106, 114, 123, 129, 135, 161, 166, 178, 187, 189, 201, 226, 230, 242, 275, 290, 303, 339, 347, 359, 365, 380, 399, 410, 411, 414, 476, 495, 522, 534, 583, 631, 639, 708], "ζ = 1": [-119, -61, -33, 54, 80, 81, 90, 101, 133, 144, 152, 156, 156, 189, 192, 196, 207, 212, 236, 254, 254, 298, 336, 339, 353, 367, 377, 380, 392, 426, 449, 474, 516, 547, 554, 556, 649, 662, 674]}, "(0, ζ, 0)": {"ζ = 0": [-130, -47, 0, 0, 0, 28, 70, 113, 121, 138, 151, 157, 165, 200, 204, 222, 225, 230, 236, 237, 259, 296, 326, 342, 354, 364, 376, 382, 393, 425, 450, 473, 534, 540, 547, 556, 648, 661, 674], "ζ = 1/2*": [-125, -53, -17, 37, 44, 71, 74, 110, 124, 135, 153, 156, 165, 198, 200, 209, 211, 219, 236, 248, 257, 297, 332, 339, 354, 362, 378, 380, 399, 422, 450, 474, 523, 545, 551, 556, 648, 661, 674], "ζ = 1": [-119, -61, -33, 54, 80, 81, 90, 101, 133, 144, 152, 156, 156, 189, 192, 196, 207, 212, 236, 254, 254, 298, 336, 339, 353, 367, 377, 380, 392, 426, 449, 474, 516, 547, 554, 556, 649, 662, 674]}, "(0, 0, ζ)": {"ζ = 0": [-130, 0, 0, 0, 28, 70, 110, 113, 119, 138, 151, 157, 165, 200, 207, 222, 225, 230, 236, 237, 296, 312, 326, 334, 343, 354, 376, 382, 393, 417, 425, 473, 494, 534, 540, 556, 648, 661, 697], "ζ = 1/4*": [-94, 31, 48, 60, 75, 77, 103, 114, 117, 138, 146, 152, 168, 198, 210, 218, 222, 237, 244, 253, 294, 305, 328, 338, 352, 356, 373, 382, 393, 414, 444, 463, 508, 523, 536, 564, 641, 650, 703], "ζ = 1/2": [-29, 35, 79, 80, 87, 95, 104, 110, 120, 128, 139, 151, 188, 194, 196, 214, 218, 236, 270, 278, 282, 292, 329, 342, 359, 360, 372, 383, 396, 402, 453, 484, 497, 522, 530, 574, 634, 635, 709]}}, "density_of_states": {"bin_width_cm-1": 40, "percent_of_modes": [2, 4, 9, 11, 7, 10, 5, 4, 8, 7, 6, 4, 5, 3, 2, 2, 3, 2], "percent_imaginary": 3.2}, "mean_frequency_cm-1": null, "zero_point_energy_meV_per_atom": null, "vibrational_entropy_J_per_K_mol_atoms": null, "isochoric_heat_capacity_J_per_K_mol_atoms": null}, "ground_state": {"method": "r²SCAN+U", "program": "our DFT code", "energy_above_hull_meV_per_atom": 81, "magnetic_order": "none"}, "notes_on_the_results": {"notes": ["There are imaginary modes at 6 of the 6 wavevectors that were calculated. The lowest calculated mode is 130i cm⁻¹ at Γ. It has 73% of its kinetic energy on O and 27% on La, and moves the atoms mostly along c. O moves furthest. So the crystal would distort at 0 K, unless zero-point motion prevents it. Heat can make such a structure stable, which harmonic phonons can't show.", "The sums over the modes don't count as values, since they need every mode to be real. With every imaginary mode, which is 3.2% of all, taken as a real one of the same size, the sums over the zone give a mean frequency of 297 cm⁻¹, a zero-point energy of 55.3 meV per atom, and at 298 K an entropy of 24.4 and a heat capacity of 20.4 J/(K·mol of atoms). The lowest gap in the spectrum runs from 602 to 617 cm⁻¹."]}, "run_times": {"this_property": ["Our DFT code, r²SCAN+U single point, 15 runs (13 atoms, 128 k-points): 32 to 45 s each on 4 vCPUs (AMD EPYC), summing to 8.7 min.", "Our DFT code, r²SCAN+U single point, 46 runs (26 atoms, 64 k-points): 16 to 57 s each on 16 vCPUs, summing to 21 min.", "Our DFT code, r²SCAN+U DFPT permittivity and Born charges with their ground state (13 atoms, 120 k-points, 480-point k-mesh for the field's response in a reduced basis, 800-point k-mesh for the sum of the electric susceptibility): 9.6 min on 4 vCPUs (AMD EPYC).", "phonopy, phonon spectrum and thermal properties from given force constants (13 atoms): 4 s on 4 vCPUs (AMD EPYC).", "phonopy, phonon density of states from given force constants (13 atoms): 3 s on 4 vCPUs (AMD EPYC).", "phonopy, phonon dispersion from given force constants (13 atoms): 2 s on 4 vCPUs (AMD EPYC).", "Together these used 6.9 vCPU-hours."]}}